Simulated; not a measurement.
{"formula": "Tl2RuBrCl5", "space_group": "Fmm2", "property": "magnetocrystalline anisotropy and orbital moments", "method": {"name": "r²SCAN with spin–orbit coupling, in the projected form, by second variation, and then self-consistently", "program": "dft", "known_error": "Our tests hardly cover such a crystal, and so don't give its error. r²SCAN has no unique form for spins that can tilt. On 60 random magnets with small cells, in the DFT code but with older PAW data and coarser k-meshes, the spin–orbit part in its multicollinear form, which we trust less, differed from the projected form's by a median of 21%, and had the other sign for 6."}, "notes": ["With 4d and 5d ions we have set three insulators against measurements, whose sizes are uncertain by a factor of two or three. For SrRu₂O₆ and NaOsO₃ r²SCAN gave the measured easy axis, but a smaller size, by up to about five times, or fifteen with canting left out. For (NH₄)₂ReF₆, with rubidium standing in for its ammonium, it gave about twice the size that a powder's susceptibility suggests, and the other sign.", "An element's sites are numbered as they come in the structure.", "The remaining notes are on the crystal's structure and ground state.", "Without a U, the gap in r²SCAN+rVV10 of a compound with moments on an open d shell can be several times too narrow.", "The magnetic orders were compared without spin–orbit coupling, which is strong on Ru, and can change which is lowest.", "r²SCAN+rVV10 can choose the wrong magnetic order, or give one to a crystal that really has none."], "structure": {"cell": {"a": 9.324, "b": 9.959, "c": 10.009}, "sites": [["Tl", "8b", 0.25, 0.25, 0], ["Ru", "4a", 0, 0, 0.2494], ["Br", "4a", 0, 0, 0.4973], ["Cl", "4a", 0, 0, 0.0139], ["Cl", "8c", 0, 0.2358, 0.2498], ["Cl", "8d", 0.2463, 0, 0.2513]], "relaxed_in": "r²SCAN+rVV10", "starting_structure": "a calculated one from the Alexandria database"}, "values": {"anisotropy_constant_MJ_per_m3": 0.5, "anisotropy_energy_meV_per_magnetic_atom": 0.72, "easy_axis": "c", "hard_axis": "a", "direction_is_clear_of_the_known_error": null, "orbital_moments_μB": {"spins along c": {"Ru": 0.127, "Cl1": 0.011, "Cl2": 0.007, "Cl3": 0.008}, "spins along b": {"Ru": 0.126, "Cl1": 0.004, "Cl2": 0.01, "Cl3": 0.007}}}, "ground_state": {"method": "r²SCAN+rVV10", "program": "dft", "energy_above_hull_meV_per_atom": 2, "magnetic_order": "antiferromagnetic"}, "notes_on_the_results": {"notes": ["In the calculated order, spins are opposed in all of the Ru–Ru pairs at 6.82 Å and in all at 6.84 Å. The real crystal's pattern can be another.", "These values may be far off, even in sign, since it is an insulator whose Ru has 3 of one spin's d orbitals, and 1 of the other's, over 80% full. If its 4d or 5d ion has four d electrons, as its orbitals' occupations suggest, spin–orbit coupling may really cancel the moment.", "Spin–orbit coupling is added to the collinear state by second variation, and then self-consistently. In r²SCAN the spin moments within atomic spheres are Ru ±1.29, Cl3 ±0.09 μB. Without spin–orbit coupling, and on a rough k-mesh, the gap is about 0.3 eV. With the coupling, the narrowest in the self-consistent runs is 0.29 eV.", "The easiest direction comes out as c. Spins along b cost 0.72 meV per magnetic atom more, and along a, the hardest, 6.51. The barrier between the first two is K = 0.50 MJ/m³.", "In meV per magnetic atom, the energy along b less that along c is made of +0.69 from spin–orbit coupling in second variation, +0.03 from making it self-consistent and +0.00 from the dipolar fields between the atoms (without a sample's shape). Half the change in each element's spin–orbit energy is Tl −0.03, Ru +0.34, Br +0.36, Cl −0.08. That splits what two elements cause together equally between them, and would add up to the first part if second order were exact.", "Orbital moments are means over a site's atoms, projected on orthogonalised (Löwdin) atomic orbitals, in second variation, and positive where parallel to the atom's spin.", "The dipolar part is summed over the spin density of the run without spin–orbit coupling. It leaves out each atom's field on itself, taking an atom to be all the points that lie nearest to it.", "In its projected form, r²SCAN sees the spin density only along the direction that is being tested, so a tilt of the spins away from that direction has no exchange field.", "The finest k-mesh has 256 points, with a smearing of 0.05 eV. The directions are compared by their free energies at that smearing. The PAW data and the cutoff, of 495 eV, are the defaults of the DFT code.", "The anisotropy is for 0 K, and includes the dipolar energy. We haven't tested the orbital moments against measurements. The anisotropy belongs to the distorted crystal, and can be quite different in space group I4mm, with which the relaxation began.", "The remaining notes are on the crystal's structure and ground state.", "The crystal's relaxation began in space group I4mm with 9 atoms in the primitive cell, and didn't keep that symmetry."]}, "run_times": {"this_property": ["r²SCAN single point (18 atoms, 32 k-points, spin-polarised): 14 s on 16 vCPUs (Intel Xeon).", "NumPy and SciPy, dipolar sum over the spin density: 11 s on 16 vCPUs (Intel Xeon).", "r²SCAN single point with force-theorem magnetic anisotropy, continued from the converged state, 2 runs (18 atoms, 32 k-points, spin-polarised): 36 s and 89 s (256-point k-mesh for the non-self-consistent bands) on 16 vCPUs (Intel Xeon).", "r²SCAN+SOC single point, 3 runs (18 atoms, 256 k-points, non-collinear): 2.3 to 2.7 min each on 16 vCPUs (Intel Xeon), summing to 7.4 min.", "Together these used 2.6 vCPU-hours."]}}